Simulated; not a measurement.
{"formula": "Ba2AgAu", "space_group": "Amm2", "property": "orbital make-up of the electronic states", "method": {"name": "r²SCAN, with Löwdin's projections of the states", "program": "our DFT code", "known_error": "In our tests on 61 crystals, our DFT code and VASP agreed within 0.05 eV on a centre and 1 point on a share nine times in ten, but another choice of orbitals often changes a share by 10 to 60% of itself, and typically moves a centre by 0.1 eV, or by 0.3 for an early metal's d and 0.7 for a metal's p."}, "notes": ["Our DFT code projects the states on free atoms' orbitals, made orthogonal by Löwdin's method, and our own script averages over energy, so counts and shares are approximate.", "A shell's centre is the mean energy of the middle 80% of its filled states, over all its element's atoms, and its marks are the means around their 10% and 90% points. Its count includes its share of the bonds, so a formally empty shell has one too.", "Energies are from the Fermi level, and states are counted down to −12 eV, or −17 for Ba 5p. A shell may have gaps between its marks, so its centre is a mean and needn't be a level. Weight in a distant band can pull a mark far out, and the centre too.", "Densities of states are of both spins, and are converged to about 5%, except beside narrow peaks and in dips. Those at the Fermi level are averaged over about 0.1 eV, so beside a steep edge they take in its tail.", "The rest of the states lies in shells that aren't named, such as most elements' outer s, or in no orbital, as between the atoms. Most metals' empty p shells aren't projected on, so their neighbours' counts and shares take in part of that weight.", "The empty d shell of Ba is projected on for the shares, and not for the counts.", "The d shell of Ba is wide enough to take in part of the neighbours' states, so its weight at the Fermi level can be too high.", "These states are calculated without spin–orbit coupling, which would split Au 5d and Ba 5p."], "structure": {"cell": {"a": 4.925, "b": 4.6, "c": 12.328}, "sites": [["Ba", "2a", 0, 0, 0], ["Ba", "2b", 0.5, 0, 0.2737], ["Ag", "2a", 0, 0, 0.7056], ["Au", "2b", 0.5, 0, 0.5641]], "relaxed_in": "r²SCAN", "starting_structure": "a calculated one from the Open Quantum Materials Database"}, "values": {"filled_shells": {"Ba 5p": {"electrons_per_atom": 6.0, "centre_eV": -14.4, "lower_mark_eV": -14.6, "upper_mark_eV": -14.2}, "Ag 4d": {"electrons_per_atom": 9.9, "centre_eV": -5.06, "lower_mark_eV": -5.4, "upper_mark_eV": -4.3}, "Au 5d": {"electrons_per_atom": 9.8, "centre_eV": -4.52, "lower_mark_eV": -5.3, "upper_mark_eV": -4.1}}, "states_at_the_fermi_level_per_eV_per_atom": 0.73, "mean_states_per_eV_per_atom_in_ranges_from_the_fermi_level": {"−1.5 to 0 eV": 0.34, "−0.3 to 0 eV": 0.73, "0 to 0.3 eV": 0.76, "0 to 1.5 eV": 1.14}, "shares_at_the_fermi_level_percent": {"Ba 5d": 65, "Au 5d": 1, "Ag 4d": 1, "the rest": 33}, "states_at_the_fermi_level_per_eV_per_atom_of_its_element": {"Ba 5d": 0.94, "Ag 4d": 0.027, "Au 5d": 0.04}}, "ground_state": {"method": "r²SCAN", "program": "our DFT code", "energy_above_hull_meV_per_atom": 6, "magnetic_order": "none"}, "notes_on_the_results": {"notes": ["Within 1.5 eV of the Fermi level the density of states, per eV and atom and averaged over about 0.1 eV, is highest (1.65) at +1.15 eV. Within 1.5 eV of the Fermi level it is lowest (0.030) at −1.40 eV.", "The remaining notes are on the crystal's structure and ground state.", "The crystal lies 6 meV per atom above another structure of this formula, one from OQMD in space group Pmc2_1."]}, "run_times": {"this_property": ["Our DFT code, r²SCAN single point with density of states, 2 runs (4 atoms, 448 k-points, 2,925-point k-mesh for the density of states): 20 to 39 s each on 16 vCPUs.", "Of these, the runs added for the analysis of the shells (methods run: r²SCAN) used 5.3 vCPU-minutes.", "Of these, the runs added for the analysis of the Fermi level (methods run: r²SCAN) used 10 vCPU-minutes.", "A calculation may also rest on runs that weren't added for it."]}}